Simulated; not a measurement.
{"formula": "La4PtSeS2", "space_group": "P2/m", "property": "relaxed structure and formation energy", "method": {"name": "r²SCAN+rVV10", "program": "dft"}, "notes": ["A learned potential took the relaxation's first steps, and DFT finished it. No distortion of lower symmetry was looked for, except any that an order of spins or orbitals brings, so the crystal may be unstable against one.", "The values with spin–orbit coupling rest on a further run, with no atom moved. All the others leave it out.", "The hull is built from a list of measured and predicted phases of these elements, in the same method. Most of those were relaxed by a learned potential and then loosely by DFT, which in a few left the potential's cell as it was.", "In our tests the cohesive energies of 22 transition metals missed by 0.4 eV per atom on average, and a compound carries its elements' errors in proportion.", "The states at the Fermi level are averaged over about 0.1 eV.", "A label such as La1 counts that element's sites, in the structure's order.", "The formation energy is relative to double hcp La, fcc Pt, trigonal Se and orthorhombic S₈.", "Our list of phases has no other structure of this formula, so none was compared."], "structure": {"cell": {"a": 7.364, "b": 4.157, "c": 7.42, "beta": 109.8}, "sites": [["La", "2m", 0.2633, 0, 0.7534], ["La", "2n", 0.2464, 0.5, 0.2401], ["Pt", "1a", 0, 0, 0], ["Se", "1f", 0, 0.5, 0.5], ["S", "1e", 0.5, 0.5, 0], ["S", "1g", 0.5, 0, 0.5]], "relaxed_in": "r²SCAN+rVV10", "before_relaxation": {"source": "a calculated one from the Alexandria database", "space_group": "P2/m", "cell": {"a": 7.38, "b": 4.175, "c": 7.416, "beta": 109.48}, "sites": [["La", "2m", 0.2632, 0, 0.7539], ["La", "2n", 0.2508, 0.5, 0.2439], ["Pt", "1a", 0, 0, 0], ["Se", "1f", 0, 0.5, 0.5], ["S", "1e", 0.5, 0.5, 0], ["S", "1g", 0.5, 0, 0.5]]}}, "values": {"formation_energy_eV_per_atom": -2.062, "energy_above_hull_meV_per_atom": 48, "cohesive_energy_eV_per_atom": 6.05, "band_gap_eV": 0.0, "states_at_fermi_level_per_eV_per_atom": 0.58, "unenhanced_sommerfeld_coefficient_mJ_per_K2_per_mol_of_atoms": 1.37, "density_g_per_cm3": 6.95, "volume_Å3_per_atom": 26.71, "magnetic_order": "none", "formation_energy_with_spin_orbit_eV_per_atom": -2.054, "band_gap_with_spin_orbit_eV": 0.0, "states_at_fermi_level_with_spin_orbit_per_eV_per_atom": 0.6, "dimensions_of_bonding": 3, "is_polar": false, "nearest_neighbours_Å": {"La–S": 2.92, "La–Pt": 2.93, "La–Se": 3.02}, "neighbours": {"La1": "3 S (2 at 2.92 and 1 at 2.97 Å), 2 Se at 3.02 Å and 1 Pt at 3.08 Å", "La2": "2 Pt at 2.93 Å, 3 S (1 at 2.99 and 2 at 3.01 Å) and 1 Se at 3.06 Å", "Pt": "6 La (4 at 2.93 and 2 at 3.08 Å) [octahedron]", "Se": "6 La (4 at 3.02 and 2 at 3.06 Å)", "S1": "6 La (4 at 2.92 and 2 at 2.99 Å)", "S2": "6 La (2 at 2.97 and 4 at 3.01 Å)"}, "lowest_mixture_of_other_formulas": [{"formula": "LaS", "space_group": "Fm-3m", "share_of_atoms": 0.5, "formation_energy_eV_per_atom": -2.466, "structure_is_from": "the Materials Project"}, {"formula": "LaPt", "space_group": "Cmcm", "share_of_atoms": 0.25, "formation_energy_eV_per_atom": -1.237, "structure_is_from": "the Materials Project"}, {"formula": "LaSe", "space_group": "Fm-3m", "share_of_atoms": 0.25, "formation_energy_eV_per_atom": -2.274, "structure_is_from": "the Materials Project"}], "energy_above_that_mixture_meV_per_atom": 48}, "notes_on_the_results": {"notes": ["Through its 2 Se and 3 S, La1 shares edges with 8 La, and corners with 9 La (La–S/Se–La 90 to 180°). Through its 1 Se and 3 S, La2 shares edges with 5 La, and corners with 10 La (La–S/Se–La 87 to 180°). That count leaves out Pt.", "No lower state came from starting with parallel or opposed spins."], "on_the_method": {"known_error": "On compounds with a large volume per atom in our tests, it missed measured formation enthalpies by 0.06 eV per atom and volumes by 1.7% on average. Its competing phases and elements may have used any of our builds. Put on one zero, their energies agreed within 0.13 meV per atom in nine of ten, but about one magnetic run in fifty ended in another state."}}, "run_times": {"relaxation_and_ground_state": ["The learned potential PET-MAD, first guess at the structure, which DFT may not use (8 atoms): 15 s on 4 vCPUs (AMD EPYC).", "r²SCAN+rVV10 single point, 4 runs (8 atoms): from 12 s (144 k-points, light settings) to 19 s (48 k-points, spin-polarised) on 4 vCPUs (AMD EPYC), summing to 61 s.", "r²SCAN+rVV10 single point, 9 runs: from 10 s (8 atoms, 384 k-points) to 20 s (16 atoms, 100 k-points, spin-polarised, light settings) on 16 vCPUs (AMD EPYC), summing to 1.9 min.", "r²SCAN+rVV10 relaxation, 2 runs (8 atoms): 14 s (168 k-points, 6 steps) and 20 s (384 k-points, 5 steps) on 16 vCPUs (AMD EPYC).", "r²SCAN+rVV10 single point with band energies (8 atoms, 240 k-points, bands at 299 k-points): 16 s on 16 vCPUs (AMD EPYC).", "r²SCAN+rVV10 single point with density of states (8 atoms, 96 k-points, 768-point k-mesh for the density of states): 12 s on 16 vCPUs (AMD EPYC).", "r²SCAN+rVV10+SOC single point with density of states (8 atoms, 96 k-points, 768-point k-mesh for the density of states): 51 s on 16 vCPUs (AMD EPYC).", "Together these used 66 vCPU-minutes."]}}